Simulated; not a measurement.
{"formula": "C11H17ClPd", "space_group": "P-1", "property": "Bader charges", "method": {"name": "r²SCAN+rVV10, with Bader's analysis of the density", "program": "our DFT code", "known_error": "In our tests on over 100 crystals, our DFT code's and VASP's mean charges of an element differed by 0.01 e in the median, and by about 0.3 e at most, in perchlorates, where our DFT code's match a calculation with all the electrons."}, "notes": ["Sites are numbered by element in the order of the structure's list, and are given only where an element's atoms differ by 0.05 e or more.", "A Bader charge is not an oxidation state: in a salt it's usually smaller, and in an alloy it also counts how the atoms share the space.", "Our own script averages the atoms' charges, and gives any maximum of the density on a bond between two like atoms of a non-metal or metalloid to those atoms.", "The remaining notes are on the crystal's structure and ground state.", "In a crystal of molecules, the gap in r²SCAN+rVV10 was typically 35 to 45% narrower than by G₀W₀ in our tests."], "values": {"mean_charges_e": {"Pd": 0.49, "C": -0.02, "H": 0.02, "Cl": -0.57}, "charges_of_unlike_sites_e": {"C1": -0.02, "C2": -0.05, "C3": -0.02, "C4": 0.02, "C5": -0.13, "C6": 0.03, "C7": -0.11, "C8": 0.03, "C9": 0.03, "C10": 0.0, "C11": -0.01, "H1": 0.03, "H2": 0.05, "H3": 0.0, "H4": 0.0, "H5": 0.01, "H6": -0.01, "H7": 0.04, "H8": 0.01, "H9": 0.07, "H10": 0.0, "H11": 0.03, "H12": 0.0, "H13": -0.01, "H14": -0.01, "H15": 0.0, "H16": 0.09, "H17": 0.03}, "mean_basin_volumes_Å3": {"Pd": 19.0, "C": 8.3, "H": 6.5, "Cl": 27.9}}, "structure": {"cell": {"a": 6.565, "b": 7.286, "c": 10.968, "alpha": 81.36, "beta": 73.94, "gamma": 89.95}, "sites": [["Pd", "2i", 0.1625, 0.055, 0.1019], ["C", "2i", 0.0413, 0.6412, 0.7438], ["C", "2i", 0.1643, 0.2626, 0.2249], ["C", "2i", 0.2176, 0.7299, 0.3827], ["C", "2i", 0.224, 0.1576, 0.3381], ["C", "2i", 0.3144, 0.3094, 0.106], ["C", "2i", 0.3387, 0.7247, 0.242], ["C", "2i", 0.3808, 0.9308, 0.1848], ["C", "2i", 0.386, 0.8566, 0.4062], ["C", "2i", 0.4015, 0.0247, 0.2996], ["C", "2i", 0.4131, 0.2548, 0.6317], ["C", "2i", 0.4473, 0.3488, 0.7431], ["H", "2i", 0.0338, 0.541, 0.6796], ["H", "2i", 0.0741, 0.5657, 0.8291], ["H", "2i", 0.0622, 0.79, 0.3945], ["H", "2i", 0.0818, 0.0797, 0.4015], ["H", "2i", 0.1736, 0.7396, 0.6928], ["H", "2i", 0.1979, 0.5933, 0.4429], ["H", "2i", 0.2661, 0.6432, 0.1888], ["H", "2i", 0.2653, 0.2572, 0.3945], ["H", "2i", 0.2776, 0.4132, 0.0341], ["H", "2i", 0.2687, 0.1649, 0.6618], ["H", "2i", 0.3182, 0.3144, 0.8312], ["H", "2i", 0.3524, 0.8958, 0.5019], ["H", "2i", 0.4008, 0.3584, 0.551], ["H", "2i", 0.4608, 0.5003, 0.7173], ["H", "2i", 0.4441, 0.9008, 0.7252], ["H", "2i", 0.4812, 0.2824, 0.0931], ["H", "2i", 0.4757, 0.048, 0.8966], ["Cl", "2i", 0.0942, 0.7906, 0.0121]], "relaxed_in": "r²SCAN+rVV10", "starting_structure": "a measured one from the Crystallography Open Database"}, "ground_state": {"method": "r²SCAN+rVV10", "program": "our DFT code", "energy_above_hull_meV_per_atom": 97, "magnetic_order": "none"}, "run_times": {"this_property": ["Our DFT code, r²SCAN+rVV10 single point with Bader charges (60 atoms, 90 k-points): 20 s on 16 vCPUs (AMD EPYC)."]}}